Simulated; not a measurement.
{"formula": "La2Fe2Co15", "space_group": "R-3m", "property": "magnetic ground state among collinear orders", "method": {"name": "r²SCAN", "program": "dft", "known_error": "On metals of V to Ni other than oxides and halides in our tests, it told rightly whether a magnet has a net moment or is an antiferromagnet in 82 of 96, made strong magnets' net moments 14% too large on average, and gave moments to 13 of 22 that have no magnetic order. Its competing phases and elements may have used any of our builds. Put on one zero, their energies agreed within 0.13 meV per atom in nine of ten, but about one magnetic run in fifty ended in another state."}, "notes": ["The moments are spins alone, and a site's is that within a sphere whose radius is about 0.4 of its atom's shortest bond.", "A label such as Co1 counts that element's sites, in the structure's order.", "Moments that are too large can reverse the polarisation's sign, as they do in iron.", "r²SCAN puts the magnetic metals Cr, Fe and Co too low in energy beside many of their compounds, so one that has been made can seem unstable, most of all where that element is among its competing phases.", "In our tests r²SCAN made most magnetic metals' net moments too large, a few by over half. A weak moment can be several times too large, and even a large one may not be real."], "caution": "Some of these results are doubtful; see the notes after them.", "structure": {"cell": {"a": 8.455, "c": 12.242}, "sites": [["La", "6c", 0, 0, 0.3484], ["Fe", "6c", 0, 0, 0.0973], ["Co", "9d", 0.5, 0, 0.5], ["Co", "18f", 0.2815, 0, 0], ["Co", "18h", 0.1623, 0.8377, 0.1764]], "relaxed_in": "r²SCAN", "starting_structure": "a calculated one from the Alexandria database"}, "values": {"magnetic_order": "ferromagnetic", "kind_of_order_is_decided_in_this_method": true, "net_moment_μB_per_formula_unit": 30.55, "magnetisation_T": 1.41, "site_moments_μB": {"La": -0.28, "Fe": 2.94, "Co1": 1.88, "Co2": 1.91, "Co3": 1.87}, "spin_polarisation_at_fermi_level_percent": -58, "list_of_orders": [{"order": "parallel spins", "energy_meV_per_magnetic_atom": 0}, {"order": "Co opposed to Fe (spins opposed in none of the Co2–Co2 pairs at 2.38 Å, none of the Co1–Co2 pairs at 2.39 Å, none of the Co1–Co3 pairs at 2.41 Å and all of the Co3–Fe pairs at 2.57 Å)", "energy_meV_per_magnetic_atom": 132}, {"order": "spins opposed in all of the Co2–Co2 pairs at 2.38 Å, half of the Co1–Co2 pairs at 2.39 Å, none of the Co1–Co3 pairs at 2.41 Å and none of the Co3–Fe pairs at 2.57 Å", "energy_meV_per_magnetic_atom": 210}]}, "ground_state": {"method": "r²SCAN", "program": "dft", "energy_above_hull_meV_per_atom": 54}, "notes_on_the_results": {"notes": ["By their coarse meshes of k-points, the list's energies can be several meV off.", "The polarisation is averaged over about 0.1 eV, and is negative since it favours the minority spin.", "The opposed moments on La are too small to count in the order's name, and over 0.5 μB they would make it ferrimagnetic.", "This is the lowest state found from 14 collinear starts. The list's distances and energies, per Fe or Co atom, are from rougher runs with fewer k-points, on the structure relaxed from parallel spins. With the two compared states relaxed and with the full k-points, the best other state lies 118 meV per Fe or Co atom higher. The list leaves out further states, from +212 up."]}}